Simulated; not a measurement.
{"formula": "Ni3VSe2S2", "space_group": "Cmm2", "property": "magnetic ordering temperature, exchange couplings and magnons", "method": {"name": "r²SCAN linear response, with a classical Monte Carlo", "program": "The DFT code and UppASD 6.0.2"}, "notes": ["The spins are turned slightly, with all the electrons free to relax, and the energy is mapped on E = −Σ J e·e over pairs of unit vectors, so a positive J favours parallel spins.", "The Curie–Weiss temperature is much rougher than an ordering temperature, and can have the wrong sign where couplings compete.", "A coupling's neighbours are the number of such pairs that an atom of its first site has, on average.", "An element's sites are numbered as they come in the structure.", "The remaining notes are on the crystal's structure and ground state.", "Without a U, r²SCAN can turn an insulating sulfide or selenide with moments into a metal, as r²SCAN did GaV₄S₈ in our tests, though most such metals had no gap in HSE06 either.", "r²SCAN can give a metal moments that are too large, or that the real one lacks, and can choose the wrong order."], "caution": "Some of these results are doubtful; see the notes after them.", "structure": {"cell": {"a": 7.618, "b": 7.479, "c": 5.331}, "sites": [["Ni", "2a", 0, 0, 0], ["Ni", "4c", 0.25, 0.25, 0.4758], ["V", "2a", 0, 0, 0.4919], ["Se", "4e", 0, 0.2566, 0.741], ["S", "4d", 0.2342, 0, 0.2506]], "relaxed_in": "r²SCAN", "starting_structure": "a calculated one from the Open Quantum Materials Database"}, "values": {"curie_temperature_K": 235, "mean_field_temperature_K": 446, "curie_weiss_temperature_K": 446, "model_keeps_the_order": true, "magnon_bandwidth_meV": 431, "mean_spins_with_what_they_induce_μB": {"Ni1": 0.97, "Ni2": 0.98}, "chief_couplings": [{"pair": "Ni1–Ni2", "distance_Å": 3.68, "neighbours": 4, "J_meV": 20.4}, {"pair": "Ni1–Ni2", "distance_Å": 3.86, "neighbours": 4, "J_meV": 18.4}, {"pair": "Ni2–Ni2", "distance_Å": 3.74, "neighbours": 2, "J_meV": 19.9}, {"pair": "Ni2–Ni2", "distance_Å": 3.81, "neighbours": 2, "J_meV": 18.9}, {"pair": "Ni2–Ni2", "distance_Å": 5.34, "neighbours": 2, "J_meV": -4.2}, {"pair": "Ni2–Ni2", "distance_Å": 5.34, "neighbours": 4, "J_meV": 0.1}, {"pair": "Ni2–Ni2", "distance_Å": 7.54, "neighbours": 4, "J_meV": -2.7}, {"pair": "Ni2–Ni2", "distance_Å": 7.54, "neighbours": 4, "J_meV": -0.5}, {"pair": "Ni1–Ni1", "distance_Å": 5.34, "neighbours": 2, "J_meV": -3.6}, {"pair": "Ni1–Ni1", "distance_Å": 5.34, "neighbours": 4, "J_meV": 0.1}]}, "ground_state": {"method": "r²SCAN", "program": "dft", "energy_above_hull_meV_per_atom": 21, "magnetic_order": "ferromagnetic"}, "notes_on_the_results": {"notes": ["In this calculation it is a metal. The moments on Se (0.15 μB) and S (0.13 μB) count as induced, and not as spins. Induced moments are by Hirshfeld's partitioning.", "All of one atom's couplings add up to: Ni1 +117, Ni2 +115 meV. The model fades them out between 12 and 24 Å, and each sum is of the faded ones, though the chief couplings are given whole. Couplings that aren't listed change these sums markedly.", "In the model this order is stable against every small turn, so no spiral, canting or other order lies lower.", "Moments this small change their size as they turn, which the model leaves out, so the temperatures may be wrong by a factor of two or more. Couplings that oppose this order cancel 33% of those that favour it. The Monte Carlo's figure is sensitive to errors in that share.", "The magnons are from linear spin-wave theory without anisotropy, and the stiffness D of ħω = Dq² is 99 meV Å², the geometric mean of three principal values that run from 45 to 160. That is an exchange stiffness A of 0.76 pJ/m. But the long waves depend too much on distant couplings for that to be given as a value. The higher magnons would be broadened by the electrons' spin flips. The model holds these small moments at a fixed size, so its magnons may be far off.", "The response is on a k-mesh of 686 points, with a smearing of 0.1 eV.", "A metal's distant couplings converge slowly. In our test on 142 metals of up to 16 atoms, by the force theorem, a k-mesh 1.5 times as fine, with the couplings faded out by 36 Å, changed the mean-field temperature by a median 1%. It changed those stiffnesses and magnon speeds that we would give as values by a median 3%, and one in ten by over 14%, and it reversed the order's stability against small turns in 9 of the metals."]}, "run_times": {"this_property": ["r²SCAN single point (8 atoms, 96 k-points, spin-polarised, light settings): 11 s on 4 vCPUs (AMD EPYC).", "r²SCAN single point with exchange couplings (8 atoms, 686 k-points, spin-polarised): 11 min on 16 vCPUs (Intel Xeon).", "UppASD, classical Heisenberg Monte Carlo temperature scan with the model's ground state and spin waves (3 spins and 1,696 couplings per cell, supercells of some thousands of spins): 7.4 min on 2 vCPUs (AMD EPYC).", "Together these used 3.1 vCPU-hours."]}}